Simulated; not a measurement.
{"property": "binding of a point defect to a dislocation", "host": "InP", "host_structure": "zinc-blende", "dislocation": "30° Shockley partial", "burgers_vector": "1/6⟨112⟩, 2.41 Å long", "line": "⟨110⟩", "glide_plane": "{111}", "core": "P core", "form": "glide set, with its core atoms paired along the line", "defect": "C in place of In", "series": ["Substitutes for In, and its vacancy, at the 30° Shockley partial (P core) in InP, by defect", "C in place of In at the dislocations of InP, by dislocation"], "definition": "The defect's energy in the perfect crystal less that at its best place found at the core, each over the same cell without it, so that a positive value means attraction. The defect is defined by the atoms added and removed, and may take any shape. The main value has the Fermi level at the middle of each method's own gap, and on each side the charge that HSE06 makes stable there, among those found. The cores' own bands keep their filling. The guest has left its site and is bonded to In, as when it changes places with a neighbour, both at the core and in the perfect crystal. No start had the guest and that neighbour far apart, which may be lower still.", "cell": "A periodic cell of 576 atoms, 16.7 Å long along the line, has two straight dislocations of opposite sign, joined by a ribbon of intrinsic stacking fault. Each lies 20 Å from the nearest other, and the cell was strained to cancel its mean stress, except along the line. The two cores are chemically unlike, and can carry opposite charges, which shifts each one's electrostatic potential. One dislocation takes the defect.", "method": "Plane-wave PAW DFT in our DFT code, at 0 K, with no vibrations or spin–orbit coupling. Every run has a cutoff of 330 eV (the middle of its fade, and below the program's default for many elements) and Gaussian smearing of 0.01 eV. r²SCAN relaxed the structures, at its own lattice. The values in HSE06 and a dielectric-dependent r²SCAN hybrid (10.3% exact exchange, which is 1/ε∞ in r²SCAN) are single points on those. Each supercell's energy follows our DFT code's search for lower electronic states, magnetic ones included. The reference is a perfect supercell of 576 atoms with the same length along the line. Forces are under 0.02 eV/Å, at the k-point (¼, ¼, ¼). Charged cells have Kumagai and Oba's correction, with r²SCAN's static permittivity (a mean of 12.7), and the two cells are aligned by the potential at the atoms farthest from the cores. A charge counts only where our own test finds its carriers bound to the defect, and not spread through the cell or along a core. A carrier that only a hybrid's own relaxation would trap is missed.", "search": "At the core the learned potential PET-MAD made 67 relaxations, from unlike sites and from random leaps. At each charge of the main search another learned potential relaxed 47 starts. DFT relaxed 42 structures: the lowest of those and some sites picked for their strain or bonding, and at other charges its own lowest and some with a bond opened, and some in which the guest had changed places with a neighbour, on selected bonds only. The perfect crystal was searched likewise, with 15 in DFT, some from such a change of places.", "known_errors": "This kind of calculation missed its small check against measurements. In Si, r²SCAN binds neutral O 44% and neutral B 90% more strongly than measured, and neutral Au 53% more weakly, though measurements average over sites. A weaker check of sites, mostly against images of nitride alloys, passed with 9 of 10: in eight cases in GaN, AlN and diamond (four from one experiment) r²SCAN puts the solute on the observed side of the core, as its size alone would, and in GaN it picks the dislocation that gathers more Al, but not the one that gathers more Mg. Binding energies in other hosts, and the charge levels, are unchecked. In 15 repeats, a cell with 1.8 times the atoms changed r²SCAN's binding by 0.025 eV (3%) on average, and by up to 0.08 eV (20%) for a charged dopant in GaAs. In 5, a longer line changed it by 0.016 eV (1%) on average. In 29 random cases, two searches from different seeds, one twice as wide and neither with exchanges of atoms, gave main values within 0.05 eV in 25. For a vacancy and an interstitial in SiC they differed by 0.6 and 0.7 eV (19 and 66%). In 6 cases the energy at some charge differed by over 0.1 eV, so the other charges and the levels are less sure. On 67 bindings in 14 semiconductors, r²SCAN in VASP differed by 0.024 eV (2%) on average, and at most by 0.18 eV (43%), for Cu in InP. That leaves out five in which VASP ended in another spin state, and those in which it gave no value. In 58 tests of r²SCAN, PBEsol and RPBE on small cells, these settings gave forces within 0.5% of those at 600 eV with the default cores.", "doubts": ["A charged defect's binding here includes the electrostatic potential of a charged line, which depends on the distance to the other core, and in a real crystal on its screening.", "Some of these results are doubtful; see the notes after them."], "charge": {"at_the_core": 1, "in_the_perfect_crystal": 1}, "binding_energy_eV": {"r²SCAN": 0.77, "HSE06": 0.82, "dielectric-dependent r²SCAN hybrid": 0.81}, "agreement": "All find attraction. They span 0.05 eV, or 6% of their mean size.", "by_charge": {"+1": {"r²SCAN at the core": "1 P + 3 In at 1.77–2.35 Å, 0.0 μB", "r²SCAN in the perfect crystal": "1 P + 3 In at 1.79–2.36 Å, 0.0 μB", "binding_eV": {"r²SCAN": 0.77, "HSE06": 0.82}}, "0": {"r²SCAN at the core": "3 P at 1.82–1.84 Å, 1.0 μB", "r²SCAN in the perfect crystal": "3 P at 1.86 Å, 1.0 μB", "binding_eV": {"r²SCAN": 1.22, "HSE06": 1.31}}, "−1": {"r²SCAN at the core": "3 P at 1.77–1.82 Å, 0.0 μB", "r²SCAN in the perfect crystal": "3 P at 1.83 Å, 0.0 μB", "binding_eV": {"r²SCAN": 1.56, "HSE06": 1.66}}, "−2": {"r²SCAN at the core": "3 P at 1.79–1.84 Å, 1.0 μB, but not stable while the clean core is neutral, so the core itself may hold these carriers", "r²SCAN in the perfect crystal": "leaves electrons in a band"}, "−3": {"r²SCAN at the core": "3 P at 1.76–1.83 Å, 0.0 μB, but not stable while the clean core is neutral, so the core itself may hold these carriers", "r²SCAN in the perfect crystal": "leaves electrons in a band"}}, "charge_levels": {"about": "Transitions between the charges that count, in eV above the perfect crystal's valence edge, so with no shallow, hydrogen-like ones. HSE06 has only the charges that r²SCAN makes stable, or nearly so, in or near its gap, at the core or in the crystal. The core's are given only within the window in which the clean core stays neutral, as judged by the clean array's bands and by opening a bond to trap two carriers.", "r²SCAN": {"crystal's_gap": 1.03, "in_the_perfect_crystal": {"+1/0": 0.95}, "window": [0.49, 0.99], "at_the_core": {"0/−1": 0.69}, "binding_eV_with_the_Fermi_level_at_the_window's_ends": [0.77, 1.52]}, "HSE06": {"crystal's_gap": 1.36, "in_the_perfect_crystal": {"+1/0": 1.19, "0/−1": 1.28}, "window": [0.55, 1.29], "at_the_core": {"+1/0": 0.7, "0/−1": 0.93}, "binding_eV_with_the_Fermi_level_at_the_window's_ends": [0.82, 1.66]}}, "by_place": {"about": "r²SCAN's binding at each unlike place that it relaxed, with the charge +1 there and in the perfect crystal. It leaves out 5 where the defect didn't hold that charge or the other dislocation changed, which may be lower. In the crystal the guest has changed places with a neighbour, so a place where it has kept its site is omitted, unless that is the best. Where the guest has left its site, x and y are its own, and the volume is that site's.", "columns": ["x from the core's middle (Å)", "y", "the clean site's volume (% over the crystal's)", "nearest atoms", "binding (eV)"], "rows": [[1.0, -4.3, -2.6, "1 P + 3 In at 1.77–2.35 Å", 0.77], [0.8, -3.8, 1.2, "1 P + 3 In at 1.75–2.34 Å", 0.56], [0.8, -3.8, 1.8, "1 P + 3 In at 1.76–2.37 Å", 0.41], [-0.3, -0.9, 1.2, "2 P + 1 In at 1.86–2.32 Å", -0.01], [0.7, -3.6, 1.2, "1 P + 3 In at 1.80–2.43 Å", -0.3]]}, "structures_in_r²SCAN": {"about": "Of the main states. Atoms are given in Å from the guest, with z along the line, and at the core y normal to {111}. The crystal's nearest neighbours are 2.56 Å apart. A Löwdin charge depends on its basis, and suits only a comparison of the two places.", "clean_core": {"period_ang": 8.35, "in_8.35_ang_of_line": {"rings_of_3_4_5_or_7_atoms": {"5": 3}, "atoms_without_their_four_usual_neighbours": {"P bonded to 3 In and 1 P": 2}}, "shortest_and_longest_bonds_ang": {"In–P": [2.51, 2.68], "P–P": [2.24, 2.24]}, "least_and_greatest_bond_angle_deg": [89, 127]}, "at_the_core": {"ang_from_the_core's_middle": 4.4, "side": "the extra half-plane's (compressed)", "clean_site's_Voronoi_volume_percent_over_the_crystal's": -2.6, "clean_site's_neighbours": {"P": 4}, "electron's_potential_energy_at_the_clean_site_over_the_far_atoms'_eV": 0.01, "nearest_atoms": "1 P + 3 In at 1.77–2.35 Å", "ang_off_its_site": 2.2, "host_atoms_that_moved_over_0.3_bonds": 1, "Lowdin_charge_e": -0.83, "moment_added_to_the_cell_muB": 0.0, "charge_correction_eV": 0.06, "shape": "The guest has left its site and is bonded to In, as when it changes places with a neighbour. The clean site is the one that it has left.", "atoms": ["C 0.00 0.00 0.00", "P 0.00 -1.77 0.01", "In -1.12 1.02 -1.73", "In -1.06 1.00 1.80", "In 2.08 1.09 -0.17", "P 1.02 -2.70 1.83", "P 1.02 -2.71 -1.83", "P -2.10 -2.72 0.12", "P -1.13 3.54 1.15", "P -1.19 3.55 -1.09", "P 3.47 0.54 1.90", "P -3.59 0.46 -1.82", "P -0.10 0.61 -4.10", "P 3.47 0.53 -2.25", "P -0.11 0.60 4.16", "P -3.53 0.49 2.28", "P 2.30 3.71 -0.34", "In 3.55 -1.99 1.91", "In -3.57 -2.06 -1.93", "In -0.08 -1.95 -4.12", "In -0.08 -1.95 4.16"]}, "in_the_perfect_crystal": {"nearest_atoms": "1 P + 3 In at 1.79–2.36 Å", "ang_off_its_site": 2.15, "host_atoms_that_moved_over_0.3_bonds": 1, "Lowdin_charge_e": -0.81, "moment_added_to_the_cell_muB": 0.0, "charge_correction_eV": 0.06, "shape": "The guest has left its site and is bonded to In, as when it changes places with a neighbour.", "atoms": ["C 0.00 0.00 0.00", "P 0.00 -1.79 0.00", "In 2.13 1.02 0.00", "In -1.06 1.02 1.85", "In -1.06 1.02 -1.85", "P -2.08 -2.80 0.00", "P 1.04 -2.79 1.81", "P 1.04 -2.79 -1.81", "P -3.56 0.43 2.06", "P -3.56 0.43 -2.06", "P 3.56 0.43 -2.06", "P 3.56 0.43 2.06", "P 0.00 0.43 4.12", "P 0.00 0.43 -4.12", "P -1.16 3.64 2.02", "P -1.16 3.64 -2.02", "P 2.34 3.64 0.00"]}}, "notes_on_the_results": {"doubts": ["At the main charge, a state 0.06 eV lower in r²SCAN was set aside, as the other dislocation's bonds had changed in it."]}, "run_times": ["r²SCAN relaxation of the host alone in the dipole's cell, with a search for lower electronic states, in our DFT code (576 atoms): 53 s on one H100.", "a search of a defect's sites and shapes, with the learned potential PET-MAD, 2 runs (576 atoms): 377 to 404 s each on 16 vCPUs (AMD EPYC).", "r²SCAN relaxation of the defect in the dipole's cell, with a search for lower electronic states, in our DFT code, 15 runs (576 atoms): 53 to 282 s each on one H200.", "r²SCAN relaxation of the defect in the dipole's cell, with a search for lower electronic states, in our DFT code, 27 runs (576 atoms): 51 to 307 s each on one H100.", "relaxations with a learned potential, and not DFT, 10 runs (576 atoms): 3 to 22 s each on one shared H100.", "r²SCAN relaxation of the host after the guest has left, in the dipole's cell, with a search for lower electronic states, in our DFT code, 7 runs (576 atoms): 55 to 395 s each on one H100.", "HSE06 single point of the defect in the dipole's cell, with a search for lower electronic states, in our DFT code, 3 runs (576 atoms): 125 to 143 s each on one H100.", "HSE06 single point of the host alone in the dipole's cell, with a search for lower electronic states, in our DFT code (576 atoms): 116 s on one H100.", "HSE06 single point of the defect in the dipole's cell, with a search for lower electronic states, in our DFT code, 2 runs (576 atoms): 115 to 120 s each on one H200.", "r²SCAN relaxation of carriers that the clean core traps, in the dipole's cell, with a search for lower electronic states, in our DFT code, 2 runs (576 atoms): 64 to 370 s each on one H200.", "HSE06 single point of carriers that the clean core traps, in the dipole's cell, with a search for lower electronic states, in our DFT code (576 atoms): 123 s on one H100.", "dielectric-dependent r²SCAN hybrid single point of the defect in the dipole's cell, with a search for lower electronic states, in our DFT code (576 atoms): 160 s on one H100.", "dielectric-dependent r²SCAN hybrid single point of the host alone in the dipole's cell, with a search for lower electronic states, in our DFT code (576 atoms): 146 s on one H200.", "r²SCAN relaxation of the host alone in the perfect supercell, with a search for lower electronic states, in our DFT code (576 atoms): 46 s on one H100.", "r²SCAN relaxation of the defect in the perfect supercell, with a search for lower electronic states, in our DFT code, 9 runs (576 atoms): 52 to 161 s each on one H200.", "r²SCAN relaxation of the defect in the perfect supercell, with a search for lower electronic states, in our DFT code, 6 runs (576 atoms): 52 to 140 s each on one H100.", "HSE06 single point of the defect in the perfect supercell, with a search for lower electronic states, in our DFT code (576 atoms): 132 s on one H100.", "HSE06 single point of the host alone in the perfect supercell, with a search for lower electronic states, in our DFT code (576 atoms): 111 s on one H200.", "HSE06 single point of the defect in the perfect supercell, with a search for lower electronic states, in our DFT code, 2 runs (576 atoms): 122 s each on one H200.", "dielectric-dependent r²SCAN hybrid single point of the defect in the perfect supercell, with a search for lower electronic states, in our DFT code (576 atoms): 165 s on one H100.", "dielectric-dependent r²SCAN hybrid single point of the host alone in the perfect supercell, with a search for lower electronic states, in our DFT code (576 atoms): 148 s on one H200."]}